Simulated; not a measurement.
{"formula": "Rb3Ba2NpS6", "space_group": "C2/m", "property": "relaxed structure and formation energy", "method": {"name": "r²SCAN+rVV10", "program": "dft", "known_error": "On compounds of Pa to Cm in our tests, with or without rVV10, it missed over 50 measured formation enthalpies by 0.07 to 0.08 eV per atom and 147 volumes by 2.2% on average."}, "notes": ["A learned potential took the relaxation's first steps, and DFT finished it. No distortion of lower symmetry was looked for, except any that an order of spins or orbitals brings, so the crystal may be unstable against one.", "The values with spin–orbit coupling rest on a further run, with no atom moved and the spins started along c. All the others leave it out. With Pa to Cm we haven't tested the coupling's effect on the formation energy against measurement, and it can differ much between functionals and between programs.", "The hull is built from a list of measured and predicted phases of these elements, in the same method. Most of those were relaxed by a learned potential and then loosely by DFT, which in a few left the potential's cell as it was.", "In our tests the cohesive energies of Th to Cm missed by up to 1 eV per atom.", "A label such as Rb1 counts that element's sites, in the structure's order.", "The formation energy is relative to bcc Rb, bcc Ba, α-Np and orthorhombic S₈.", "Our list of phases has no other structure of this formula, so none was compared.", "A partly filled 5f shell has several states in r²SCAN, and a calculation can end in one that is up to 0.1 eV per atom above the lowest, with another gap and another ranking of the magnetic orders.", "The moments on neptunium are the spins alone, without the orbital moment, which opposes the spin and is usually as large or larger. The real moments on neptunium, and their order, may be quite different, or they may vanish.", "Neptunium has no stable isotope, so this crystal is radioactive.", "r²SCAN+rVV10 can choose the wrong magnetic order, or give one to a crystal that really has none."], "caution": "Some of these results are doubtful; see the notes after them.", "structure": {"cell": {"a": 7.627, "b": 13.172, "c": 7.959, "beta": 108.77}, "sites": [["Rb", "2a", 0, 0, 0], ["Rb", "4g", 0, 0.3272, 0], ["Ba", "4h", 0, 0.1665, 0.5], ["Np", "2d", 0, 0.5, 0.5], ["S", "4i", 0.2851, 0, 0.7025], ["S", "8j", 0.2115, 0.3565, 0.7032]], "relaxed_in": "r²SCAN+rVV10", "before_relaxation": {"source": "a calculated one from the Alexandria database", "space_group": "C2/m", "cell": {"a": 7.717, "b": 13.35, "c": 8.073, "beta": 108.82}, "sites": [["Rb", "2a", 0, 0, 0], ["Rb", "4g", 0, 0.3323, 0], ["Ba", "4h", 0, 0.1667, 0.5], ["Np", "2d", 0, 0.5, 0.5], ["S", "4i", 0.2834, 0, 0.6973], ["S", "8j", 0.2092, 0.3577, 0.6999]]}}, "values": {"formation_energy_eV_per_atom": -1.848, "energy_above_hull_meV_per_atom": 17, "cohesive_energy_eV_per_atom": 4.37, "band_gap_eV": 0.74, "gap_is_direct": false, "least_direct_gap_eV": 0.8, "density_g_per_cm3": 4.21, "volume_Å3_per_atom": 31.54, "magnetic_order": "antiferromagnetic", "kind_of_order_is_decided_in_this_method": false, "net_moment_μB_per_formula_unit": 0.0, "formation_energy_with_spin_orbit_eV_per_atom": -1.856, "band_gap_with_spin_orbit_eV": 0.75, "dimensions_of_bonding": 3, "is_polar": false, "nearest_neighbours_Å": {"Np–S": 2.64, "Ba–S": 3.13, "Rb–S": 3.26}, "neighbours": {"Rb1": "6 S (4 at 3.26 and 2 at 3.69 Å) [RbS₆ octahedron, uneven bonds, angles 71 to 109°]", "Rb2": "6 S (2 at 3.28, 2 at 3.31 and 2 at 3.60 Å) [RbS₆ octahedron, angles 69 to 102°]", "Ba": "6 S (2 at 3.13 and 4 at 3.14 Å) [BaS₆ octahedron, angles 73 to 99°]", "Np": "6 S (2 at 2.64 and 4 at 2.67 Å) [NpS₆ octahedron]", "S1": "1 Np at 2.64 Å, 2 Ba at 3.14 Å and 3 Rb (2 at 3.31 and 1 at 3.69 Å)", "S2": "1 Np at 2.67 Å, 2 Ba at 3.13 and 3.14 Å and 3 Rb (1 at 3.26, 1 at 3.28 and 1 at 3.60 Å)"}, "lowest_mixture_of_other_formulas": [{"formula": "Rb2NpS3", "space_group": "C2/m", "share_of_atoms": 0.5, "formation_energy_eV_per_atom": -1.73, "structure_is_from": "Alexandria"}, {"formula": "BaS", "space_group": "Fm-3m", "share_of_atoms": 0.333, "formation_energy_eV_per_atom": -2.448, "structure_is_from": "the Materials Project"}, {"formula": "Rb2S2", "space_group": "P-62m", "share_of_atoms": 0.167, "formation_energy_eV_per_atom": -1.103, "structure_is_from": "the Materials Project"}], "energy_above_that_mixture_meV_per_atom": 17}, "notes_on_the_results": {"notes": ["Through its 6 S, Ba shares edges with 3 Ba and 3 Np. Through its 6 S, Np shares edges with 6 Ba. That count leaves out Rb.", "The relaxed crystal is itself among the listed phases, one from Alexandria.", "The magnetic order is undecided, since the lowest states are too close to rank with confidence. The spins lie 7.6 Å or more apart and hardly couple, so they would be paramagnetic at all but the lowest temperatures.", "The gap depends on the order: in r²SCAN+rVV10 and on the same k-points, another state, with a net moment of 2.0 μB per formula unit, has a gap that is 0.07 eV narrower.", "Its gap is called direct or indirect in the zone of the magnetic cell, which is twice as large as the crystal's primitive cell and folds its bands. r²SCAN puts the filled 5f levels of neptunium too high and the empty ones too low, so the real gap may be much wider than r²SCAN's."]}, "run_times": {"relaxation_and_ground_state": ["The learned potential PET-OMat, first guess at the structure, which DFT may not use (12 atoms): 8 s on 4 vCPUs (Intel Xeon).", "r²SCAN+rVV10 single point, 2 runs (12 atoms): 31 s (60 k-points, light settings) and 1.9 min (3×3×3 k-mesh, spin-polarised) on 4 vCPUs (Intel Xeon).", "r²SCAN+rVV10 single point, 10 runs (spin-polarised): from 18 s (12 atoms, 4×4×4 k-mesh, light settings) to 89 s (24 atoms, 32 k-points, light settings) on 16 vCPUs, summing to 9.1 min.", "r²SCAN+rVV10 relaxation, with its SCF unconverged (12 atoms, 60 k-points, spin-polarised): 56 s on 16 vCPUs (AMD EPYC).", "r²SCAN+rVV10 relaxation (12 atoms, 60 k-points, spin-polarised, 7 steps): 3.4 min on 16 vCPUs (AMD EPYC).", "r²SCAN+rVV10 single point with band energies, 4 runs (24 atoms, spin-polarised): from 80 s (18 k-points, bands at 11 k-points) to 2.7 min (48 k-points, bands at 85 k-points) on 16 vCPUs, summing to 6.9 min.", "r²SCAN+rVV10+SOC single point with band energies (24 atoms, 18 k-points, bands at 11 k-points): 8.3 min on 16 vCPUs (Intel Xeon).", "Together these used 7.8 vCPU-hours."]}}